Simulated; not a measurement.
{"formula": "TmInSnBr6", "space_group": "P312", "property": "band gap", "method": {"name": "HSE06, without phonons or spin–orbit coupling, but for the values that name the coupling", "program": "our DFT code", "known_error": "In our tests on six semiconductors with 4f electrons in the core, HSE06's gap was narrower than the measured one, mostly an edge of absorption, by 0.35 eV on average and by up to 0.6."}, "notes": ["Real 4f levels can lie within the gap, and absorb light below it.", "The remaining notes are on the crystal's structure and ground state.", "Tm is calculated as trivalent, with its 4f electrons held in the core, so their moment and levels are left out. Its PAW file is pslibrary's, regenerated with an added f projector that was set by agreement with VASP.", "Tm's empty 4f level may really lie below the conduction band, and narrow the gap.", "The ground state's values with spin–orbit coupling are our DFT code's without it, plus the changes that VASP finds in r²SCAN, since our DFT code can't add it with our PAW files that hold 4f electrons in the core."], "caution": "The crystal's structure or ground state is in some doubt; see the notes after the results.", "structure": {"cell": {"a": 7.421, "c": 6.728}, "sites": [["Tm", "1a", 0, 0, 0], ["In", "1d", "1/3", "2/3", 0.5], ["Sn", "1e", "2/3", "1/3", 0], ["Br", "6l", 0.3121, 0.0225, 0.2392]], "relaxed_in": "r²SCAN+rVV10", "starting_structure": "a calculated one from the Alexandria database"}, "values": {"band_gap_eV": 3.49, "gap_type": "indirect", "valence_top_at": "Γ", "conduction_bottom_at": "K", "least_direct_gap_eV": 3.56, "least_direct_gap_at": "Γ", "band_gap_with_spin_orbit_eV": 3.37, "least_direct_gap_with_spin_orbit_eV": 3.51}, "ground_state": {"method": "r²SCAN+rVV10", "program": "our DFT code", "energy_above_hull_meV_per_atom": 38, "band_gap_eV": 3.06, "band_gap_with_spin_orbit_eV": 2.94, "magnetic_order_without_4f_moments": "none"}, "notes_on_the_results": {"notes": ["The gap with spin–orbit coupling is HSE06's, less the 0.12 eV that the coupling takes from the gap in VASP's r²SCAN on this structure. That is only an estimate, and may be too wide, since VASP's band edges weren't searched for. The least direct gap with it is estimated in the same way. The coupling can't be added in our DFT code, since our PAW files with 4f electrons in the core are only scalar-relativistic.", "The remaining notes are on the crystal's structure and ground state.", "The ground state's band edges weren't searched for again with spin–orbit coupling, so its gap with that may be too wide."]}, "run_times": {"this_property": ["Our DFT code, HSE06 single point with band energies (9 atoms, 3×3×3 k-mesh, bands at 4 k-points): 45 s on 16 vCPUs (AMD EPYC)."]}}